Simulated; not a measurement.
{"pair": "As–La", "atomic_numbers": [33, 57], "series": ["Short-range repulsion between As and another atom", "Short-range repulsion between La and another atom"], "about": "The energy of two neutral atoms as they're pushed together, over that of the separate atoms in the same method. It sets how an ion scatters and slows in plasma etching, sputtering and implantation. Each value is that of the lowest electronic state found with the nuclei at rest. A real collision can be too fast to stay in that state, and can eject electrons, and in a solid the neighbours change the last few eV.", "method": "All-electron calculations in PySCF, spin-unrestricted, with scalar relativity (spin-free X2C), Gaussian nuclei, density fitting and no spin–orbit coupling. The basis is Dyall's uncontracted all-electron triple-zeta one, to which we added even-tempered diffuse functions, and d and f functions in its gaps. It has no counterpoise correction. Of the functionals, r²SCAN is the main one, and only ωB97M-V has a term for dispersion.", "search": "At each distance r²SCAN searched the spins and the numbers of filled σ, π, δ and φ orbitals, in the like double-zeta basis, with real orbitals and the symmetry C2v. It moved one electron at a time, tried the neighbouring distances' configurations and orbitals, and tried opposite spins on the two atoms. The other methods ranked up to twelve of its configurations within 2 eV of its lowest, in that basis. Its own lowest few and each of theirs were then run in the triple-zeta basis, where each method gives its lowest. They all start from r²SCAN's orbitals, so they can miss a state that it puts higher or lacks, as where Hartree–Fock would part the two spins further, or slide into another of the same symmetry. No solution's stability was tested, so one may be a saddle point, and too high. For each free atom, up to eight within 2 eV were run in every method. A d-block atom was also run from every high-spin filling of its s and d orbitals, and of their hybrids. Under about 100 eV, Hartree–Fock then made a like search of its own for the pair, and gives the lower of its two results. MP2 and CCSD(T) weren't run on that search's states.", "correlated_methods": "CCSD(T) is unrestricted MP2 in the triple-zeta basis, plus the difference between CCSD(T) and MP2 in the double-zeta one, without its highest empty orbitals. For the pair it's the lowest over the configurations that are lowest in r²SCAN, ωB97M-V or MP2. A run with an amplitude over 0.6 has broken down, and isn't counted, for the pair or for an atom. CCSD(T) also needs the same Hartree–Fock determinant in both bases. So under 100 eV it isn't given where a jump in the difference between their MP2 correlation energies suggests otherwise, as at about 0.2% of points. MP2 and CCSD(T) correlate the outer 26 of the 90 electrons, and are given only at distances where a gap still lies between those and the rest. In MP2 tests of four heavy pairs that freeze shallow shells, that raised the repulsion by up to 4% at 20 to 110 eV, and by up to 16% at a few eV.", "formulas": "ZBL, Kr–C and Molière aren't calculations of this pair. They're the general screened Coulomb formulas that simulators of sputtering and implantation use, with the last two on Firsov's screening length, as in SDTrimSP's manual (Mutzke et al., report IPP 2019-02).", "numerical_checks": "A sample of 89 pairs was searched again, about twice as widely. Atoms with open d shells are the hardest to search, and there is one such atom in 39 of those pairs, and two in 14. Of the sample's 1845 distances, the second search was over 0.05 eV lower at 5 (at worst by 0.08 eV, for Mg–La at 2.2 Å, or 4% of its energy of 2.11 eV), and the first at 4 (at worst by 0.12 eV, for Br–Zr at 2 Å, or 7.1% of its energy of -1.67 eV). At 24 test geometries of 12 pairs, a much finer grid, exact integrals on the same density, and dropping fewer nearly dependent functions each moved r²SCAN's repulsion by at most 0.004 eV, and at most 0.7%.", "lab_check": "This sort of pair hasn't been checked against measurements, which we have only for pairs of noble gases. Pairs of noble gases missed our check against 26 curves of 14 pairs, which were fitted to the scattering of fast beams between 1954 and 1974, and mostly come from one review (Leonas, Sov. Phys. Usp. 15, 266 (1973)). At the middles of those curves, from 0.4 to 78 eV, r²SCAN's closest approach is off by a mean 5.4% (the mark was 5%, the signed mean is +3.7% and the worst 13%), CCSD(T)'s by 5.4% and the ZBL formula's by 9.7%. In its changes between pairs, of a mean 0.61 Å, r²SCAN is off by 21% (the mark was a third), with the right sign in 219 of the 222 over 0.1 Å.", "doubts": ["CCSD(T) puts the free La atom's configuration that is lowest in r²SCAN 0.4 eV over another. So the two methods' curves end in unlike atoms, and r²SCAN's last few eV are less sure, as are the formulas' errors against them."], "free_atoms_in_r²SCAN": {"As": {"spin": 3, "highest_filled_level_eV": -6.31}, "La": {"spin": 3, "highest_filled_level_eV": -2.94, "spin_in_other_methods": {"LDA": 1, "PBE0": 1, "ωB97M-V": 1, "MP2": 1, "CCSD(T)": 1}}}, "energies_eV": [{"distance_Å": 0.3, "r²SCAN": 10814.5, "LDA": 10788.2, "PBE0": 10808.8, "ωB97M-V": 10814.6, "Hartree–Fock": 10829.3, "ZBL": 11357.1, "Kr–C": 10718.6, "Molière": 11417.6}, {"distance_Å": 0.35, "r²SCAN": 7340.4, "LDA": 7318.6, "PBE0": 7337.1, "ωB97M-V": 7342.0, "Hartree–Fock": 7359.1, "ZBL": 7598.6, "Kr–C": 7155.3, "Molière": 7978.4}, {"distance_Å": 0.4, "r²SCAN": 5047.9, "LDA": 5030.1, "PBE0": 5045.2, "ωB97M-V": 5049.0, "Hartree–Fock": 5063.4, "MP2": 5057.0, "CCSD(T)": 5058.4, "ZBL": 5262.5, "Kr–C": 4932.9, "Molière": 5748.3}, {"distance_Å": 0.45, "r²SCAN": 3551.7, "LDA": 3536.6, "PBE0": 3550.4, "ωB97M-V": 3553.4, "Hartree–Fock": 3568.7, "MP2": 3560.4, "CCSD(T)": 3562.4, "ZBL": 3746.6, "Kr–C": 3490.3, "Molière": 4232.6}, {"distance_Å": 0.5, "r²SCAN": 2588.2, "LDA": 2575.7, "PBE0": 2587.8, "ωB97M-V": 2590.4, "Hartree–Fock": 2605.4, "MP2": 2597.0, "CCSD(T)": 2598.8, "ZBL": 2727.9, "Kr–C": 2523.5, "Molière": 3166.8}, {"distance_Å": 0.6, "r²SCAN": 1472.6, "LDA": 1463.4, "PBE0": 1472.7, "ωB97M-V": 1475.4, "Hartree–Fock": 1487.6, "MP2": 1481.4, "CCSD(T)": 1482.8, "ZBL": 1523.9, "Kr–C": 1389.1, "Molière": 1833.7}, {"distance_Å": 0.7, "r²SCAN": 880.2, "LDA": 872.7, "PBE0": 880.8, "ωB97M-V": 882.7, "Hartree–Fock": 893.8, "MP2": 888.3, "CCSD(T)": 889.6, "ZBL": 897.2, "Kr–C": 806.2, "Molière": 1095.5}, {"distance_Å": 0.8, "r²SCAN": 528.8, "LDA": 522.4, "PBE0": 529.2, "ωB97M-V": 530.5, "Hartree–Fock": 540.7, "MP2": 534.5, "CCSD(T)": 535.7, "ZBL": 549.3, "Kr–C": 486.4, "Molière": 668.8}, {"distance_Å": 0.9, "r²SCAN": 328.5, "LDA": 323.6, "PBE0": 329.1, "ωB97M-V": 330.0, "Hartree–Fock": 338.8, "MP2": 333.0, "CCSD(T)": 334.0, "ZBL": 346.8, "Kr–C": 301.9, "Molière": 415.0}, {"distance_Å": 1.0, "r²SCAN": 213.5, "LDA": 209.5, "PBE0": 214.1, "ωB97M-V": 214.7, "Hartree–Fock": 222.5, "MP2": 217.0, "CCSD(T)": 217.9, "ZBL": 224.5, "Kr–C": 191.4, "Molière": 260.7}, {"distance_Å": 1.1, "r²SCAN": 142.9, "LDA": 139.3, "PBE0": 143.4, "ωB97M-V": 143.9, "Hartree–Fock": 151.0, "MP2": 145.6, "CCSD(T)": 146.5, "ZBL": 148.7, "Kr–C": 123.3, "Molière": 165.5}, {"distance_Å": 1.2, "r²SCAN": 96.55, "LDA": 93.29, "PBE0": 96.95, "ωB97M-V": 97.37, "Hartree–Fock": 103.8, "MP2": 98.58, "CCSD(T)": 99.55, "ZBL": 100.4, "Kr–C": 80.41, "Molière": 105.9}, {"distance_Å": 1.3, "r²SCAN": 65.04, "LDA": 62.2, "PBE0": 65.39, "ωB97M-V": 65.77, "Hartree–Fock": 71.18, "MP2": 66.66, "CCSD(T)": 67.52, "ZBL": 68.99, "Kr–C": 52.94, "Molière": 68.24}, {"distance_Å": 1.4, "r²SCAN": 43.14, "LDA": 40.73, "PBE0": 43.49, "ωB97M-V": 43.91, "Hartree–Fock": 48.65, "MP2": 44.46, "CCSD(T)": 45.24, "ZBL": 48.21, "Kr–C": 35.12, "Molière": 44.24}, {"distance_Å": 1.5, "r²SCAN": 28.14, "LDA": 25.9, "PBE0": 28.42, "ωB97M-V": 28.6, "Hartree–Fock": 33.16, "MP2": 29.05, "CCSD(T)": 29.74, "ZBL": 34.19, "Kr–C": 23.45, "Molière": 28.82}, {"distance_Å": 1.6, "r²SCAN": 17.8, "LDA": 15.56, "PBE0": 17.88, "ωB97M-V": 17.83, "Hartree–Fock": 22.29, "MP2": 18.37, "CCSD(T)": 18.92, "ZBL": 24.58, "Kr–C": 15.73, "Molière": 18.86}, {"distance_Å": 1.8, "r²SCAN": 5.586, "LDA": 3.733, "PBE0": 5.554, "ωB97M-V": 5.463, "Hartree–Fock": 9.427, "MP2": 5.854, "CCSD(T)": 6.393, "ZBL": 13.16, "Kr–C": 7.175, "Molière": 8.173}, {"distance_Å": 2.0, "r²SCAN": -0.239, "LDA": -1.73, "PBE0": -0.214, "ωB97M-V": -0.18, "Hartree–Fock": 3.373, "MP2": -0.012, "CCSD(T)": 0.502, "ZBL": 7.332, "Kr–C": 3.315, "Molière": 3.585}, {"distance_Å": 2.2, "r²SCAN": -2.782, "LDA": -4.077, "PBE0": -2.713, "ωB97M-V": -2.529, "Hartree–Fock": 0.584, "MP2": -2.614, "CCSD(T)": -2.122, "ZBL": 4.21, "Kr–C": 1.548, "Molière": 1.588}], "closest_approach": {"about": "The turning point of a head-on collision with that energy in the centre-of-mass frame, by interpolating each method's energies.", "values": [{"energy_eV": 1, "distance_Å": {"r²SCAN": 1.941, "LDA": 1.88, "PBE0": 1.942, "ωB97M-V": 1.941, "Hartree–Fock": 2.147, "MP2": 1.952, "CCSD(T)": 1.975, "ZBL": 2.757, "Kr–C": 2.316, "Molière": 2.315}, "formulas'_errors_in_%_of_r²SCAN's_distance": {"ZBL": 42.0, "Kr–C": 19.3, "Molière": 19.2}, "of_the_methods_but_Hartree–Fock": {"spread_in_%_of_r²SCAN's_distance": 4.9, "against_ZBL": "all stop the atoms closer together"}}, {"energy_eV": 3, "distance_Å": {"r²SCAN": 1.87, "LDA": 1.82, "PBE0": 1.87, "ωB97M-V": 1.868, "Hartree–Fock": 2.018, "MP2": 1.878, "CCSD(T)": 1.896, "ZBL": 2.327, "Kr–C": 2.026, "Molière": 2.044}, "formulas'_errors_in_%_of_r²SCAN's_distance": {"ZBL": 24.4, "Kr–C": 8.3, "Molière": 9.3}, "of_the_methods_but_Hartree–Fock": {"spread_in_%_of_r²SCAN's_distance": 4.1, "against_ZBL": "all stop the atoms closer together"}}, {"energy_eV": 10, "distance_Å": {"r²SCAN": 1.71, "LDA": 1.675, "PBE0": 1.709, "ωB97M-V": 1.707, "Hartree–Fock": 1.787, "MP2": 1.716, "CCSD(T)": 1.725, "ZBL": 1.892, "Kr–C": 1.715, "Molière": 1.751}, "formulas'_errors_in_%_of_r²SCAN's_distance": {"ZBL": 10.7, "Kr–C": 0.3, "Molière": 2.4}, "of_the_methods_but_Hartree–Fock": {"spread_in_%_of_r²SCAN's_distance": 2.9, "against_ZBL": "all stop the atoms closer together"}}, {"energy_eV": 30, "distance_Å": {"r²SCAN": 1.485, "LDA": 1.469, "PBE0": 1.488, "ωB97M-V": 1.489, "Hartree–Fock": 1.526, "MP2": 1.493, "CCSD(T)": 1.498, "ZBL": 1.539, "Kr–C": 1.439, "Molière": 1.491}, "formulas'_errors_in_%_of_r²SCAN's_distance": {"ZBL": 3.6, "Kr–C": -3.1, "Molière": 0.4}, "of_the_methods_but_Hartree–Fock": {"spread_in_%_of_r²SCAN's_distance": 2.0, "against_ZBL": "all stop the atoms closer together"}}, {"energy_eV": 100, "distance_Å": {"r²SCAN": 1.191, "LDA": 1.183, "PBE0": 1.192, "ωB97M-V": 1.193, "Hartree–Fock": 1.21, "MP2": 1.196, "CCSD(T)": 1.199, "ZBL": 1.201, "Kr–C": 1.149, "Molière": 1.213}, "formulas'_errors_in_%_of_r²SCAN's_distance": {"ZBL": 0.8, "Kr–C": -3.6, "Molière": 1.8}, "of_the_methods_but_Hartree–Fock": {"spread_in_%_of_r²SCAN's_distance": 1.4, "against_ZBL": "all stop the atoms closer together"}}, {"energy_eV": 300, "distance_Å": {"r²SCAN": 0.92, "LDA": 0.917, "PBE0": 0.921, "ωB97M-V": 0.921, "Hartree–Fock": 0.928, "MP2": 0.924, "CCSD(T)": 0.924, "ZBL": 0.933, "Kr–C": 0.901, "Molière": 0.97}, "formulas'_errors_in_%_of_r²SCAN's_distance": {"ZBL": 1.3, "Kr–C": -2.1, "Molière": 5.3}, "of_the_methods_but_Hartree–Fock": {"spread_in_%_of_r²SCAN's_distance": 0.8, "against_ZBL": "all stop the atoms closer together"}}, {"energy_eV": 1000, "distance_Å": {"r²SCAN": 0.675, "LDA": 0.673, "PBE0": 0.675, "ωB97M-V": 0.675, "Hartree–Fock": 0.678, "MP2": 0.677, "CCSD(T)": 0.677, "ZBL": 0.679, "Kr–C": 0.659, "Molière": 0.718}, "formulas'_errors_in_%_of_r²SCAN's_distance": {"ZBL": 0.6, "Kr–C": -2.3, "Molière": 6.4}, "of_the_methods_but_Hartree–Fock": {"spread_in_%_of_r²SCAN's_distance": 0.5, "against_ZBL": "all stop the atoms closer together"}}, {"energy_eV": 3000, "distance_Å": {"r²SCAN": 0.4761, "LDA": 0.4754, "PBE0": 0.4761, "ωB97M-V": 0.4762, "Hartree–Fock": 0.477, "MP2": 0.4766, "CCSD(T)": 0.4767, "ZBL": 0.4847, "Kr–C": 0.473, "Molière": 0.51}, "formulas'_errors_in_%_of_r²SCAN's_distance": {"ZBL": 1.8, "Kr–C": -0.7, "Molière": 7.0}, "of_the_methods_but_Hartree–Fock": {"spread_in_%_of_r²SCAN's_distance": 0.3, "against_ZBL": "all stop the atoms closer together"}}]}, "momentum_transfer_cross_section": {"about": "The classical scattering integral of 1 − cos θ over the impact area, at that energy in the centre-of-mass frame, by our own quadrature. A calculated curve counts only where it's positive, so the pair's attraction is left out. The nuclear stopping is the energy that the moving atom loses to one at rest, integrated over the impact area, and so is that area times half its loss in a head-on collision. It's for the elements' mean masses, and leaves out electronic stopping.", "values": [{"energy_eV": 100, "area_Å²": {"r²SCAN": 5.2, "LDA": 5.13, "PBE0": 5.22, "ωB97M-V": 5.23, "MP2": 5.25, "CCSD(T)": 5.28, "ZBL": 5.25, "Kr–C": 4.76, "Molière": 5.23}, "formulas'_errors_in_%_of_r²SCAN's_area": {"ZBL": 0.9, "Kr–C": -8.6, "Molière": 0.5}, "nuclear_stopping": {"As on La": {"energy_in_the_laboratory_eV": 154, "eV_Å²": {"r²SCAN": 365.0, "ZBL": 368.0}}, "La on As": {"energy_in_the_laboratory_eV": 285, "eV_Å²": {"r²SCAN": 676.0, "ZBL": 683.0}}}}, {"energy_eV": 300, "area_Å²": {"r²SCAN": 3.21, "LDA": 3.18, "PBE0": 3.21, "ωB97M-V": 3.22, "MP2": 3.23, "CCSD(T)": 3.24, "ZBL": 3.24, "Kr–C": 3.01, "Molière": 3.44}, "formulas'_errors_in_%_of_r²SCAN's_area": {"ZBL": 1.0, "Kr–C": -6.0, "Molière": 7.2}, "nuclear_stopping": {"As on La": {"energy_in_the_laboratory_eV": 462, "eV_Å²": {"r²SCAN": 674.0, "ZBL": 681.0}}, "La on As": {"energy_in_the_laboratory_eV": 856, "eV_Å²": {"r²SCAN": 1250.0, "ZBL": 1260.0}}}}, {"energy_eV": 1000, "area_Å²": {"r²SCAN": 1.75, "LDA": 1.74, "PBE0": 1.75, "ωB97M-V": 1.76, "MP2": 1.76, "CCSD(T)": 1.76, "ZBL": 1.78, "Kr–C": 1.67, "Molière": 1.98}, "formulas'_errors_in_%_of_r²SCAN's_area": {"ZBL": 1.3, "Kr–C": -4.5, "Molière": 12.7}, "nuclear_stopping": {"As on La": {"energy_in_the_laboratory_eV": 1539, "eV_Å²": {"r²SCAN": 1230.0, "ZBL": 1250.0}}, "La on As": {"energy_in_the_laboratory_eV": 2854, "eV_Å²": {"r²SCAN": 2280.0, "ZBL": 2310.0}}}}, {"energy_eV": 3000, "area_Å²": {"r²SCAN": 0.921, "LDA": 0.918, "PBE0": 0.921, "ωB97M-V": 0.922, "MP2": 0.924, "CCSD(T)": 0.924, "ZBL": 0.944, "Kr–C": 0.896, "Molière": 1.06}, "formulas'_errors_in_%_of_r²SCAN's_area": {"ZBL": 2.4, "Kr–C": -2.7, "Molière": 14.8}, "nuclear_stopping": {"As on La": {"energy_in_the_laboratory_eV": 4618, "eV_Å²": {"r²SCAN": 1940.0, "ZBL": 1980.0}}, "La on As": {"energy_in_the_laboratory_eV": 8562, "eV_Å²": {"r²SCAN": 3590.0, "ZBL": 3680.0}}}}]}, "electronic_states": {"about": "In r²SCAN. The screening is the energy as a share of the bare nuclei's repulsion. The spin is the excess of electrons with one spin over those with the other, or 2S. Where S² is well over S(S + 1), the determinant mixes several spin states, and its spin needn't be the true ground state's. Other methods' spins are given where their lowest configuration's differs. A dipole is positive if the second atom's end is. The next configuration's energy is over the lowest's, and is given only where one that was run lies within 1 eV. It has to differ in its numbers of σ, π, δ or φ electrons, or of doubly filled orbitals.", "values": [{"distance_Å": 0.3, "screening": 0.12, "electrons": "32 σ, 38 π, 16 δ, 4 φ", "spin": 2, "S²": 2.01, "highest_filled_level_eV": -3.66, "dipole_D": -1.57, "starts_tried": 11}, {"distance_Å": 0.35, "screening": 0.0949, "electrons": "32 σ, 38 π, 16 δ, 4 φ", "spin": 2, "S²": 2.01, "highest_filled_level_eV": -2.76, "dipole_D": -1.68, "starts_tried": 12}, {"distance_Å": 0.4, "screening": 0.0745, "electrons": "34 σ, 36 π, 16 δ, 4 φ", "spin": 0, "S²": 0.0, "highest_filled_level_eV": -4.64, "dipole_D": -0.09, "starts_tried": 11}, {"distance_Å": 0.45, "screening": 0.059, "electrons": "34 σ, 36 π, 16 δ, 4 φ", "spin": 0, "S²": 0.0, "highest_filled_level_eV": -3.68, "dipole_D": -1.41, "starts_tried": 17}, {"distance_Å": 0.5, "screening": 0.0478, "electrons": "35 σ, 36 π, 16 δ, 3 φ", "spin": 2, "S²": 2.0, "highest_filled_level_eV": -3.71, "dipole_D": 0.48, "next_configuration_eV": 0.56, "starts_tried": 26}, {"distance_Å": 0.6, "screening": 0.0326, "electrons": "36 σ, 38 π, 14 δ, 2 φ", "spin": 6, "S²": 12.01, "highest_filled_level_eV": -4.11, "dipole_D": 1.53, "starts_tried": 26}, {"distance_Å": 0.7, "screening": 0.0227, "electrons": "36 σ, 39 π, 14 δ, 1 φ", "spin": 4, "S²": 6.02, "highest_filled_level_eV": -3.38, "dipole_D": 0.71, "spin_in_other_methods": {"ωB97M-V": 2, "Hartree–Fock": "6, though it failed on another state, which may be lower"}, "next_configuration_eV": 0.09, "starts_tried": 25}, {"distance_Å": 0.8, "screening": 0.0156, "electrons": "36 σ, 40 π, 14 δ", "spin": 2, "S²": 2.01, "highest_filled_level_eV": -2.9, "dipole_D": 1.5, "next_configuration_eV": 0.61, "starts_tried": 20}, {"distance_Å": 0.9, "screening": 0.0109, "electrons": "36 σ, 40 π, 14 δ", "spin": 2, "S²": 2.01, "highest_filled_level_eV": -3.14, "dipole_D": 2.54, "next_configuration_eV": 0.77, "starts_tried": 18}, {"distance_Å": 1.0, "screening": 0.00788, "electrons": "36 σ, 40 π, 14 δ", "spin": 2, "S²": 2.01, "highest_filled_level_eV": -3.02, "dipole_D": 3.5, "next_configuration_eV": 0.74, "starts_tried": 16}, {"distance_Å": 1.1, "screening": 0.0058, "electrons": "36 σ, 40 π, 14 δ", "spin": 2, "S²": 2.0, "highest_filled_level_eV": -2.58, "dipole_D": 4.01, "next_configuration_eV": 0.67, "starts_tried": 18}, {"distance_Å": 1.2, "screening": 0.00428, "electrons": "36 σ, 40 π, 14 δ", "spin": 2, "S²": 2.0, "highest_filled_level_eV": -2.22, "dipole_D": 4.04, "next_configuration_eV": 0.38, "starts_tried": 47}, {"distance_Å": 1.3, "screening": 0.00312, "electrons": "37 σ, 40 π, 13 δ", "spin": 2, "S²": 2.0, "highest_filled_level_eV": -2.91, "dipole_D": 1.73, "next_configuration_eV": 0.07, "starts_tried": 49}, {"distance_Å": 1.4, "screening": 0.00223, "electrons": "37 σ, 40 π, 13 δ", "spin": 2, "S²": 2.0, "highest_filled_level_eV": -2.94, "dipole_D": 2.31, "next_configuration_eV": 0.17, "starts_tried": 47}, {"distance_Å": 1.5, "screening": 0.00156, "electrons": "37 σ, 40 π, 13 δ", "spin": 2, "S²": 2.0, "highest_filled_level_eV": -2.72, "dipole_D": 3.08, "spin_in_other_methods": {"LDA": 0, "PBE0": 0, "ωB97M-V": 0, "MP2": 0, "CCSD(T)": 0}, "next_configuration_eV": 0.05, "starts_tried": 49}, {"distance_Å": 1.6, "screening": 0.00105, "electrons": "38 σ, 40 π, 12 δ", "spin": 0, "S²": 0.72, "highest_filled_level_eV": -2.9, "dipole_D": 3.54, "spin_in_other_methods": {"Hartree–Fock": 2}, "next_configuration_eV": 0.13, "starts_tried": 46}, {"distance_Å": 1.8, "screening": 0.000371, "electrons": "38 σ, 40 π, 12 δ", "spin": 0, "S²": 0.41, "highest_filled_level_eV": -2.98, "dipole_D": 3.52, "spin_in_other_methods": {"Hartree–Fock": 2}, "next_configuration_eV": 0.22, "starts_tried": 40}, {"distance_Å": 2.0, "screening": -1.77e-05, "electrons": "38 σ, 40 π, 12 δ", "spin": 0, "S²": 0.0, "highest_filled_level_eV": -3.07, "dipole_D": 5.51, "spin_in_other_methods": {"Hartree–Fock": 2}, "next_configuration_eV": 0.46, "starts_tried": 39}, {"distance_Å": 2.2, "screening": -0.000226, "electrons": "38 σ, 40 π, 12 δ", "spin": 0, "S²": 0.0, "highest_filled_level_eV": -3.41, "dipole_D": 6.68, "spin_in_other_methods": {"Hartree–Fock": 2}, "next_configuration_eV": 0.63, "starts_tried": 38}]}, "convergence_with_the_basis": [{"distance_Å": 0.5, "r²SCAN_eV": {"double_zeta": 2627.0, "triple_zeta": 2588.2, "quadruple_zeta": 2575.6}, "triple_over_quadruple_in_%": 0.5}, {"distance_Å": 0.9, "r²SCAN_eV": {"double_zeta": 333.0, "triple_zeta": 328.5, "quadruple_zeta": 327.1}, "triple_over_quadruple_in_%": 0.5}, {"distance_Å": 1.5, "r²SCAN_eV": {"double_zeta": 28.38, "triple_zeta": 28.14, "quadruple_zeta": 27.93}, "triple_over_quadruple_in_%": 0.7}, {"distance_Å": 1.8, "r²SCAN_eV": {"double_zeta": 5.668, "triple_zeta": 5.586, "quadruple_zeta": 5.529}, "triple_over_quadruple_in_%": 1.0}], "against_VASP": {"about": "How close VASP's PAW files can come. These are other runs than those above: r²SCAN without spin and with Fermi smearing of 0.3 eV, for the pair and its atoms, so that both codes treat spin and occupations alike. The values are free energies. VASP had its PBE-made files, a cubic box of 11 Å and the stated cutoff. Its error is against PySCF with all electrons, and includes those of its frozen cores, its overlapping spheres, its cutoff and its box, and that of PySCF's basis. The box's reached 3.5% in tests with Cs, at 3 eV. VASP's error is given as a percentage only where the all-electron repulsion is over 3 eV. A null is a run that didn't converge or finish, as VASP's may not where its spheres overlap far.", "values": [{"distance_Å": 1.0, "all_electrons_eV": 212.8, "VASP_eV": {"As and La_s at 400 eV": 113.4, "As_d and La at 400 eV": 215.9, "As_sv_GW and La_GW at 900 eV": 202.8}, "error_in_%": {"As and La_s at 400 eV": -46.7, "As_d and La at 400 eV": 1.5, "As_sv_GW and La_GW at 900 eV": -4.7}}, {"distance_Å": 1.1, "all_electrons_eV": 142.1, "VASP_eV": {"As and La_s at 400 eV": 81.97, "As_d and La at 400 eV": 146.3, "As_sv_GW and La_GW at 900 eV": 137.2}, "error_in_%": {"As and La_s at 400 eV": -42.3, "As_d and La at 400 eV": 3.0, "As_sv_GW and La_GW at 900 eV": -3.4}}, {"distance_Å": 1.2, "all_electrons_eV": 95.58, "VASP_eV": {"As and La_s at 400 eV": 59.25, "As_d and La at 400 eV": 99.52, "As_sv_GW and La_GW at 900 eV": 93.16}, "error_in_%": {"As and La_s at 400 eV": -38.0, "As_d and La at 400 eV": 4.1, "As_sv_GW and La_GW at 900 eV": -2.5}}, {"distance_Å": 1.3, "all_electrons_eV": 63.97, "VASP_eV": {"As and La_s at 400 eV": 42.75, "As_d and La at 400 eV": 66.72, "As_sv_GW and La_GW at 900 eV": 62.82}, "error_in_%": {"As and La_s at 400 eV": -33.2, "As_d and La at 400 eV": 4.3, "As_sv_GW and La_GW at 900 eV": -1.8}}, {"distance_Å": 1.4, "all_electrons_eV": 42.28, "VASP_eV": {"As and La_s at 400 eV": 30.61, "As_d and La at 400 eV": 43.62, "As_sv_GW and La_GW at 900 eV": 41.78}, "error_in_%": {"As and La_s at 400 eV": -27.6, "As_d and La at 400 eV": 3.2, "As_sv_GW and La_GW at 900 eV": -1.2}}, {"distance_Å": 1.5, "all_electrons_eV": 27.27, "VASP_eV": {"As and La_s at 400 eV": 21.51, "As_d and La at 400 eV": 27.63, "As_sv_GW and La_GW at 900 eV": 27.08}, "error_in_%": {"As and La_s at 400 eV": -21.1, "As_d and La at 400 eV": 1.3, "As_sv_GW and La_GW at 900 eV": -0.7}}, {"distance_Å": 1.6, "all_electrons_eV": 16.8, "VASP_eV": {"As and La_s at 400 eV": 14.56, "As_d and La at 400 eV": 16.77, "As_sv_GW and La_GW at 900 eV": 16.74}, "error_in_%": {"As and La_s at 400 eV": -13.3, "As_d and La at 400 eV": -0.2, "As_sv_GW and La_GW at 900 eV": -0.4}}, {"distance_Å": 1.8, "all_electrons_eV": 4.531, "VASP_eV": {"As and La_s at 400 eV": 4.89, "As_d and La at 400 eV": 4.484, "As_sv_GW and La_GW at 900 eV": 4.544}, "error_in_%": {"As and La_s at 400 eV": 7.9, "As_d and La at 400 eV": -1.0, "As_sv_GW and La_GW at 900 eV": 0.3}}, {"distance_Å": 2.0, "all_electrons_eV": -1.238, "VASP_eV": {"As and La_s at 400 eV": -0.853, "As_d and La at 400 eV": -1.201, "As_sv_GW and La_GW at 900 eV": -1.194}}, {"distance_Å": 2.2, "all_electrons_eV": -3.749, "VASP_eV": {"As and La_s at 400 eV": -3.594, "As_d and La at 400 eV": -3.689, "As_sv_GW and La_GW at 900 eV": -3.684}}]}, "run_times": ["a free atom's levels in PySCF, in r²SCAN and then Hartree–Fock, to choose its frozen core, 2 runs (1 atoms): 3 to 38 s each on 16 vCPUs (AMD EPYC, Intel Xeon).", "all-electron runs of a free atom in PySCF: a search of its configurations in r²SCAN, and then LDA, PBE0, ωB97M-V, Hartree–Fock, MP2 and CCSD(T), 2 runs (1 atoms): 27 to 1,109 s each on 16 vCPUs (Intel Xeon).", "all-electron runs of the pair at each distance in PySCF: a search of its configurations in r²SCAN, and then LDA, PBE0, ωB97M-V, Hartree–Fock, MP2 and CCSD(T) (2 atoms): 8,014 s on 32 vCPUs (AMD EPYC).", "a search of the pair's configurations, in all-electron Hartree–Fock in PySCF (2 atoms): 10,386 s on 16 vCPUs (Intel Xeon).", "all-electron runs of a free atom in PySCF, from each high-spin filling of its s and d orbitals: r²SCAN, LDA, PBE0, ωB97M-V, Hartree–Fock, MP2 and CCSD(T) (1 atoms): 570 s on 16 vCPUs (AMD EPYC).", "all-electron r²SCAN single points without spin in PySCF, of the pair and its atoms (2 atoms): 177 s on 16 vCPUs (AMD EPYC)."]}